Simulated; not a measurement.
{"formula": "C20H20AgF6N4Sb", "space_group": "I-4", "property": "relaxed structure and formation energy", "method": {"name": "r²SCAN+rVV10", "program": "dft", "known_error": "On molecular and organic crystals with hydrogen in our tests, none with a Hubbard U, it put 14 formation energies 0.1 eV per atom below their measured enthalpies, and made volumes 5% too small, on average. Its competing phases and elements may have used any of our builds. Put on one zero, their energies agreed within 0.13 meV per atom in nine of ten, but about one magnetic run in fifty ended in another state."}, "notes": ["The values with spin–orbit coupling rest on a further run, with no atom moved. All the others leave it out.", "The hull is built from a list of measured and predicted phases of these elements, in the same method. Most of those were relaxed by a learned potential and then loosely by DFT, which in a few left the potential's cell as it was.", "In our tests the cohesive energies of 22 transition metals missed by 0.4 eV per atom on average, and a compound carries its elements' errors in proportion.", "The formation energy leaves out zero-point energy, which matters with so much hydrogen.", "The cohesive energy is relative to free atoms, and not to free molecules.", "An organic compound can lie far above the hull and still keep, since its bonds change only over high barriers.", "The groups are judged by their atoms' distances, and leave out bonds to metals.", "A label such as C1 counts that element's sites, in the structure's order.", "Our list of phases has no other structure of this formula, so none was compared.", "r²SCAN+rVV10 puts Cu's and Ag's filled d levels too high, so such a compound's gap is typically 0.6 to 1.1 eV too narrow, and can close."], "values": {"formation_energy_eV_per_atom": -0.363, "energy_above_hull_meV_per_atom": 238, "cohesive_energy_eV_per_atom": 4.81, "band_gap_eV": 2.88, "gap_is_direct": true, "least_direct_gap_eV": 2.88, "density_g_per_cm3": 1.96, "volume_Å3_per_atom": 10.73, "magnetic_order": "none", "formation_energy_with_spin_orbit_eV_per_atom": -0.362, "band_gap_with_spin_orbit_eV": 2.84, "least_direct_gap_with_spin_orbit_eV": 2.84, "covalent_groups_of_non_metals_per_formula_unit": {"C5H5N": 4}, "dimensions_of_bonding": 0, "is_polar": false, "nearest_neighbours_Å": {"C–H": 1.08, "C–N": 1.34, "Sb–F": 1.89, "Ag–N": 2.3}, "neighbours": {"Ag": "4 N at 2.30 Å [AgN₄ tetrahedron]", "Sb": "6 F (2 at 1.89 and 4 at 1.90 Å) [SbF₆ octahedron]", "C1 and C2": "1 H at 1.08 to 1.09 Å, 1 N at 1.34 Å and 1 C at 1.39 Å (N–C–C 123°)", "C3, C4 and C5": "1 H at 1.08 Å and 2 C at 1.39 Å (C–C–C 119°)", "N": "2 C at 1.34 Å (118° apart) and 1 Ag at 2.30 Å", "H1, H2, H3, H4 and H5": "1 C at 1.08 to 1.09 Å", "F1 and F2": "1 Sb at 1.89 to 1.90 Å"}, "lowest_mixture_of_other_formulas": [{"formula": "C", "share_of_atoms": 0.365}, {"formula": "NH4F", "space_group": "P-43m", "share_of_atoms": 0.308, "formation_energy_eV_per_atom": -0.962, "structure_is_from": "our own calculations"}, {"formula": "(NH4)2SbF5", "space_group": "P2_1/m", "share_of_atoms": 0.205, "formation_energy_eV_per_atom": -1.366, "structure_is_from": "the Materials Project"}, {"formula": "CH4", "space_group": "I-43m", "share_of_atoms": 0.096, "formation_energy_eV_per_atom": -0.258, "structure_is_from": "the Materials Project"}, {"formula": "Ag", "share_of_atoms": 0.019}, {"formula": "Sb", "share_of_atoms": 0.006}], "energy_above_that_mixture_meV_per_atom": 238}, "structure": {"cell": {"a": 13.199, "c": 6.405}, "sites": [["Ag", "2a", 0, 0, 0], ["Sb", "2c", 0, 0.5, 0.25], ["C", "8g", 0.062, 0.218, 0.8234], ["C", "8g", 0.0911, 0.8544, 0.3517], ["C", "8g", 0.1, 0.2914, 0.6898], ["C", "8g", 0.1641, 0.2616, 0.5286], ["C", "8g", 0.1596, 0.8121, 0.4909], ["N", "8g", 0.0833, 0.1191, 0.8028], ["H", "8g", 0.0124, 0.2385, 0.952], ["H", "8g", 0.0109, 0.8376, 0.3629], ["H", "8g", 0.0789, 0.3699, 0.712], ["H", "8g", 0.1326, 0.7616, 0.6116], ["H", "8g", 0.1942, 0.317, 0.4198], ["F", "4f", 0, 0.5, 0.5452], ["F", "8g", 0.0212, 0.6421, 0.247]], "relaxed_in": "r²SCAN+rVV10", "before_relaxation": {"source": "a measured one from the Crystallography Open Database", "space_group": "I-4", "cell": {"a": 13.346, "c": 6.58}, "sites": [["Ag", "2a", 0, 0, 0], ["Sb", "2c", 0, 0.5, 0.25], ["C", "8g", 0.0584, 0.2176, 0.8279], ["C", "8g", 0.0944, 0.8567, 0.3429], ["C", "8g", 0.0962, 0.2911, 0.7007], ["C", "8g", 0.1601, 0.2635, 0.5448], ["C", "8g", 0.1634, 0.8152, 0.476], ["N", "8g", 0.0804, 0.1196, 0.8069], ["H", "8g", 0.016, 0.2368, 0.9339], ["H", "8g", 0.0273, 0.8394, 0.3569], ["H", "8g", 0.0786, 0.358, 0.7195], ["H", "8g", 0.1428, 0.7718, 0.5784], ["H", "8g", 0.1854, 0.3113, 0.4547], ["F", "4f", 0, 0.5, 0.5359], ["F", "8g", 0.023, 0.6388, 0.2469]]}}, "measured": ["Measured at 100 K: a = 13.346 Å and c = 6.580 Å (doi:10.1107/S2056989024006972; COD 1573325). The relaxed volume is 4.8% smaller. In the measured cell, the relaxed fractional coordinates put every atom but H within 0.13 Å of its measured place, and every H within 0.30 Å. A measured place of H is often rough, above all where it was found with X-rays, which hardly see H and put it too near the atom that it is bonded to."], "notes_on_the_results": {"notes": ["DFT reaches this structure both by itself and after a learned potential has taken the relaxation's first steps. No distortion of lower symmetry was looked for, except any that an order of spins or orbitals brings, so the crystal may be unstable against one.", "The strongest bonds, judged by their lengths, form separate AgC₂₀N₄H₂₀ and SbF₆ groups, and the shortest contact between those is H–F at 2.27 Å. Between atoms other than H it is F–F at 2.62 Å.", "The formation energy is relative to fcc Ag, rhombohedral Sb, graphite, N₂ molecules, H₂ molecules and F₂ molecules.", "The NH₄F in the mixture lies 11 meV per atom below a measured form, which is in space group P6_3mc (COD 2107259).", "No moments survive from a start with parallel spins.", "The band gap is direct, at Γ. The valence bands are as high at the zone-boundary point k = (0.5, 0.5, 0), to within 0.01 eV. Here k is in the reciprocal axes of the conventional cell."]}, "run_times": {"relaxation_and_ground_state": ["The learned potential PET-MAD, first guess at the structure, which DFT may not use (52 atoms): 17 s on 4 vCPUs (Intel Xeon).", "r²SCAN+rVV10 single point, 3 runs (52 atoms): from 10 s (3×3×3 k-mesh) to 19 s (24 k-points, spin-polarised) on 16 vCPUs (AMD EPYC), summing to 45 s.", "r²SCAN+rVV10 relaxation, 3 runs (52 atoms): from 20 s (81 k-points, 2 steps) to 34 s (3×3×3 k-mesh, 9 steps) on 16 vCPUs (AMD EPYC), summing to 86 s.", "r²SCAN+rVV10 single point with band energies, 2 runs (52 atoms, 24 k-points): 14 s (bands at 23 k-points) and 26 s (bands at 38 k-points) on 16 vCPUs (AMD EPYC).", "r²SCAN+rVV10+SOC single point with band energies (52 atoms, 3×3×3 k-mesh, bands at 9 k-points): 28 s on 16 vCPUs (AMD EPYC).", "Together these used 54 vCPU-minutes."]}}